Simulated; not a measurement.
{"formula": "C16H9NO6", "space_group": "Pc", "property": "orbital make-up of the electronic states", "method": {"name": "r²SCAN+rVV10, with Löwdin's projections of the states", "program": "our DFT code", "known_error": "In our tests on 61 crystals, our DFT code and VASP agreed within 0.05 eV on a centre and 1 point on a share nine times in ten, but another choice of orbitals often changes a share by 10 to 60% of itself, and typically moves a centre by 0.1 eV, or by 0.3 for an early metal's d and 0.7 for a metal's p."}, "notes": ["Our DFT code projects the states on free atoms' orbitals, made orthogonal by Löwdin's method, and our own script averages over energy, so counts and shares are approximate.", "A shell's centre is the mean energy of the middle 80% of its filled states, over all its element's atoms, and its marks are the means around their 10% and 90% points. Its count includes its share of the bonds, so a formally empty shell has one too.", "Energies are from the valence-band top, and states are counted down to −12 eV. A shell may have gaps between its marks, so its centre is a mean and needn't be a level. Weight in a distant band can pull a mark far out, and the centre too.", "The shares of the highest filled and the lowest empty state are means over any states that are degenerate with them. Those within 0.3 eV can differ, since a flatter band nearby can outweigh that state.", "The rest of the states lies in shells that aren't named, such as most elements' outer s, or in no orbital, as between the atoms."], "caution": "Some of these results are doubtful; see the notes after them.", "structure": {"cell": {"a": 5.588, "b": 7.27, "c": 15.411, "beta": 92.25}, "sites": [["C", "2a", 0, 0.0023, 0], ["C", "2a", 0.013, 0.501, 0.1702], ["C", "2a", 0.0551, 0.0055, 0.5897], ["C", "2a", 0.0904, 0.1157, 0.3529], ["C", "2a", 0.1466, 0.1011, 0.4456], ["C", "2a", 0.2559, 0.0985, 0.622], ["C", "2a", 0.3464, 0.198, 0.479], ["C", "2a", 0.4048, 0.1937, 0.5668], ["C", "2a", 0.5735, 0.3193, 0.152], ["C", "2a", 0.6416, 0.3957, 0.2314], ["C", "2a", 0.6623, 0.2358, 1.0005], ["C", "2a", 0.7338, 0.0689, 0.8701], ["C", "2a", 0.7296, 0.3253, 0.0835], ["C", "2a", 0.7988, 0.1028, 0.9601], ["C", "2a", 0.8616, 0.4831, 0.2389], ["C", "2a", 0.9477, 0.4192, 0.0919], ["H", "2a", 0.0653, 0.4251, 0.0377], ["H", "2a", 0.1822, 0.4291, 0.6799], ["H", "2a", 0.296, 0.0977, 0.6915], ["H", "2a", 0.4528, 0.2764, 0.4347], ["H", "2a", 0.4039, 0.2481, 0.1445], ["H", "2a", 0.4393, 0.2451, 0.906], ["H", "2a", 0.5618, 0.2659, 0.5928], ["H", "2a", 0.5278, 0.3846, 0.2862], ["H", "2a", 0.9419, 0.0609, 0.1356], ["O", "2a", 0.1075, 0.3367, 0.8268], ["O", "2a", 0.2066, 0.1949, 0.3002], ["O", "2a", 0.4615, 0.3007, 0.9659], ["O", "2a", 0.5581, 0.1344, 0.8306], ["O", "2a", 0.8553, 0.4828, 0.3881], ["O", "2a", 0.8782, 0.0375, 0.3216], ["N", "2a", 0.9464, 0.4517, 0.8237]], "relaxed_in": "r²SCAN+rVV10", "starting_structure": "a measured one from the Crystallography Open Database"}, "values": {"filled_shells": {"C 2p": {"electrons_per_atom": 2.6, "centre_eV": -5.21, "lower_mark_eV": -9.9, "upper_mark_eV": -1.4}, "H 1s": {"electrons_per_atom": 0.7, "centre_eV": -6.15, "lower_mark_eV": -10.3, "upper_mark_eV": -3.4}, "O 2p": {"electrons_per_atom": 4.4, "centre_eV": -4.32, "lower_mark_eV": -8.6, "upper_mark_eV": -1.6}, "N 2p": {"electrons_per_atom": 1.9, "centre_eV": -8.39, "lower_mark_eV": -9.1, "upper_mark_eV": -6.6}}, "shares_within_0.3_eV_of_the_valence_band_top_percent": {"C 2p": 78, "O 2p": 20, "the rest": 1}, "shares_within_0.3_eV_of_the_conduction_band_bottom_percent": {"O 2p": 40, "C 2p": 34, "N 2p": 23, "the rest": 3}, "shares_of_the_highest_filled_state_percent": {"C 2p": 80, "O 2p": 19, "the rest": 1}, "shares_of_the_lowest_empty_state_percent": {"O 2p": 39, "C 2p": 37, "N 2p": 21, "the rest": 3}}, "ground_state": {"method": "r²SCAN+rVV10", "program": "our DFT code", "energy_above_hull_meV_per_atom": 335, "magnetic_order": "none"}, "notes_on_the_results": {"notes": ["What a shell has below the lowest energy that is counted, as in the 2s bands of N, O and F, is left out, so its count can be short. That limit may run through a band here, so the marks and centres of H 1s may depend on it.", "The remaining notes are on the crystal's structure and ground state.", "Its volume ends 6% smaller than in the measured structure from which it began. The calculation leaves out thermal and zero-point expansion.", "In our tests on crystals of molecules, so narrow a gap in r²SCAN+rVV10 was typically 25 to 40% narrower than HSE06's, which may itself be too narrow."]}, "run_times": {"this_property": ["Our DFT code, r²SCAN+rVV10 single point with density of states (64 atoms, 60 k-points, 320-point k-mesh for the density of states): 6.7 min on 16 vCPUs (Intel Xeon)."]}}